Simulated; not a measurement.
{"formula": "BaAg5S4", "space_group": "P-1", "property": "plasma frequency and Fermi velocity", "method": {"name": "r²SCAN+rVV10", "program": "The DFT code and BoltzTraP2 26.3.1", "known_error": "In our tests on 28 metals, its plasma frequencies missed the measured ones by 13% in the median and were mostly too high, most of all in the magnets Fe and FeSn, at 1.7 and 2.6 times the measured."}, "notes": ["BoltzTraP2 interpolated the bands from 1212 irreducible k-points. The sums over the Fermi surface are at 300 K, without spin–orbit coupling. The plasma frequency is Drude's, unscreened. All electrons are taken to have one mean free path λ, which isn't calculated. Correlations that make electrons heavier are left out.", "These are the figures of the magnetic order that is given, and can change much with that order."], "caution": "The crystal's structure or ground state is in some doubt; see the notes after the results.", "values": {"plasma_frequency_eV": 1.18, "rms_fermi_velocity_1e5_m_per_s": 1.76, "resistivity_times_mean_free_path_1e-16_ohm_m2": 66.8, "lowest_plasma_frequency_eV": 0.56, "highest_plasma_frequency_eV": 1.59, "resistivity_times_mean_free_path_along_best_axis_1e-16_ohm_m2": 38.0, "resistivity_times_mean_free_path_along_worst_axis_1e-16_ohm_m2": 257, "spin_polarisation_of_current_percent": -37}, "structure": {"cell": {"a": 4.452, "b": 7.148, "c": 8.749, "alpha": 66.25, "beta": 79.26, "gamma": 91.34}, "sites": [["Ag", "1a", 0, 0, 0], ["Ag", "2i", 0.2095, 0.3068, 0.1069], ["Ag", "2i", 0.4345, 0.7082, 0.2167], ["Ba", "1f", 0.5, 0, 0.5], ["S", "2i", 0.0722, 0.917, 0.2834], ["S", "2i", 0.3298, 0.5779, 0.8017]], "relaxed_in": "r²SCAN+rVV10", "starting_structure": "a calculated one from the Alexandria database"}, "ground_state": {"method": "r²SCAN+rVV10", "program": "dft", "energy_above_hull_meV_per_atom": 122, "magnetic_order": "ferromagnetic", "kind_of_order_is_decided_in_this_method": false}, "notes_on_the_results": {"notes": ["The plasma frequency is 1.59 eV at 20° from [1−10], 1.15 at 8° from [110] and 0.56 at 4° from the normal to the ab plane, with a root mean square of 1.18.", "The resistivity times λ is 38.0 × 10⁻¹⁶ Ω m² at 18° from [1−10], 68.0 at 8° from [110] and 257 at 3° from the normal to the ab plane, with a harmonic mean of 66.8.", "The mean plasma frequency is 0.66 eV for the majority spin and 0.97 eV for the minority spin, which add in squares. In these sums the two spins have 0.20 and 0.22 states per eV and atom, with root-mean-square velocities of 1.42 and 2.02 × 10⁵ m/s. With one relaxation time, the current's spin polarisation is 37%, in favour of the minority spin.", "The remaining notes are on the crystal's structure and ground state.", "The magnetic order is undecided, since a rougher run with opposed spins, which are slight within the atomic spheres, ended near or below parallel spins and wasn't followed up. DFT often gives a metal weak moments that the real one lacks, so this one's may not be real."]}, "run_times": {"this_property": ["r²SCAN+rVV10 single point with band energies, 7 runs (10 atoms, 396 k-points, spin-polarised): from 42 s (bands at 162 k-points) to 57 s (bands at 404 k-points) on 16 vCPUs (AMD EPYC), summing to 5.7 min.", "BoltzTraP2, band interpolation and Boltzmann transport, 3 runs (10 atoms, 6 bands): from 3 s (162 irreducible k-points) to 7 s (1,212 irreducible k-points) on 4 vCPUs (Intel Xeon), summing to 13 s.", "Together these used 92 vCPU-minutes."]}}